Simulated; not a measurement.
{"formula": "EuHgSn", "space_group": "P6_3mc", "property": "Bader charges", "method": {"name": "r²SCAN, with Bader's analysis of the density", "program": "our DFT code", "known_error": "In our tests on over 100 crystals, our DFT code's and VASP's mean charges of an element differed by 0.01 e in the median, and by about 0.3 e at most, in perchlorates, where our DFT code's match a calculation with all the electrons."}, "notes": ["A Bader charge is not an oxidation state: in a salt it's usually smaller, and in an alloy it also counts how the atoms share the space.", "Our own script averages the atoms' charges, and gives any maximum of the density on a bond between two like atoms of a non-metal or metalloid to those atoms.", "Electrons between the atoms, as in an electride, count as an atom's unless the density has a maximum there.", "The values leave out spin–orbit coupling.", "The remaining notes are on the crystal's structure and ground state.", "r²SCAN puts Eu's filled 4f levels too high, which narrows the gap of a compound of divalent Eu or closes it, and its volume can be 5% too small.", "r²SCAN can choose the wrong magnetic order in a metal."], "caution": "The crystal's structure or ground state is in some doubt; see the notes after the results.", "structure": {"cell": {"a": 4.919, "c": 7.916}, "sites": [["Eu", "2a", 0, 0, 0], ["Hg", "2b", "1/3", "2/3", 0.1946], ["Sn", "2b", "1/3", "2/3", 0.7841]], "relaxed_in": "r²SCAN", "starting_structure": "a calculated one from the Materials Project"}, "values": {"mean_charges_e": {"Eu": 1.29, "Hg": -0.79, "Sn": -0.5}, "mean_basin_volumes_Å3": {"Eu": 21.6, "Hg": 29.9, "Sn": 31.4}}, "ground_state": {"method": "r²SCAN", "program": "our DFT code", "energy_above_hull_meV_per_atom": 0, "magnetic_order": "ferromagnetic", "kind_of_order_is_decided_in_this_method": false}, "notes_on_the_results": {"notes": ["The remaining notes are on the crystal's structure and ground state.", "Learned potentials relaxed some other structures of this formula and put them higher, and DFT didn't calculate them, so one may still be lower.", "The magnetic order is undecided, since the lowest states are too close to rank with confidence.", "Spin–orbit coupling takes the ground state's density of states at the Fermi level from 0.14 to 0.18 per eV per atom."]}, "run_times": {"this_property": ["Our DFT code, r²SCAN single point with Bader charges (6 atoms, 800 k-points, spin-polarised): 88 s on 4 vCPUs (AMD EPYC)."]}}